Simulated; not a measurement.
{"formula": "MgCoO3", "space_group": "P-1", "property": "relaxed structure and formation energy", "method": {"name": "r²SCAN+U (U = 2.3 eV on Co)", "program": "dft", "known_error": "On oxides and halides with a U in our tests, it missed measured formation enthalpies by 0.03 eV per atom and volumes by 1% on average. Its competing phases and elements may have used one too. Put on one zero, their energies agreed within 0.13 meV per atom in nine of ten, but about one magnetic run in fifty ended in another state."}, "notes": ["A learned potential took the relaxation's first steps, and DFT finished it. No distortion of lower symmetry was looked for, except any that an order of spins or orbitals brings, so the crystal may be unstable against one.", "The hull is built from a list of measured and predicted phases of these elements, in the same method. Most of those were relaxed by a learned potential and then loosely by DFT, which in a few left the potential's cell as it was.", "The energies of the metals with a U, and of O₂, F₂ and Cl₂, each have a shift that is fitted to measured formation enthalpies.", "A label such as O1 counts that element's sites, in the structure's order.", "The formation energy is relative to hcp Mg, Co's fitted energy and O₂'s fitted energy.", "In our tests on oxides, the gap in r²SCAN with a U missed measured ones by 0.5 eV on average, and was about as often too wide as too narrow.", "r²SCAN+U can choose the wrong magnetic order, or give one to a crystal that really has none.", "With a U, an order of the d orbitals can distort a crystal far more than it really does."], "caution": "Some of these results are doubtful; see the notes after them.", "values": {"formation_energy_eV_per_atom": -1.758, "energy_above_hull_meV_per_atom": 97, "band_gap_eV": 1.58, "gap_is_direct": false, "least_direct_gap_eV": 1.6, "density_g_per_cm3": 4.65, "volume_Å3_per_atom": 9.37, "magnetic_order": "antiferromagnetic", "kind_of_order_is_decided_in_this_method": true, "net_moment_μB_per_formula_unit": 0.0, "dimensions_of_bonding": 3, "is_polar": false, "nearest_neighbours_Å": {"Co–O": 1.83, "Mg–O": 2.0}, "neighbours": {"Mg": "6 O at 2.00 to 2.18 Å [MgO₆ octahedron, angles 72 to 103°]", "Co": "6 O at 1.83 to 1.92 Å [CoO₆ octahedron, angles 81 to 97°]", "O1": "2 Co at 1.83 and 1.90 Å and 2 Mg at 2.00 and 2.18 Å", "O2": "2 Co at 1.83 and 1.92 Å and 2 Mg at 2.00 and 2.17 Å", "O3": "2 Co at 1.89 Å and 2 Mg at 2.00 and 2.15 Å"}, "shortest_distances_of_other_pairs_Å": {"Mg–Co": 2.72, "Co–Co": 2.79, "Mg–Mg": 2.9}, "lowest_mixture_of_other_formulas": [{"formula": "MgCo2O4", "space_group": "Fd-3m", "share_of_atoms": 0.636, "formation_energy_eV_per_atom": -1.78, "structure_is_from": "the Materials Project"}, {"formula": "Mg6CoO8", "space_group": "Fm-3m", "share_of_atoms": 0.273, "formation_energy_eV_per_atom": -2.65, "structure_is_by_analogy": true}, {"formula": "O2", "share_of_atoms": 0.091}], "energy_above_that_mixture_meV_per_atom": 97}, "structure": {"cell": {"a": 4.863, "b": 4.878, "c": 5.303, "alpha": 116.74, "beta": 90.5, "gamma": 119.2}, "sites": [["Mg", "2i", 0.1429, 0.2796, 0.4202], ["Co", "2i", 0.3346, 0.6831, 0.0197], ["O", "2i", 0.0643, 0.7782, 0.2311], ["O", "2i", 0.2821, 0.824, 0.7667], ["O", "2i", 0.4546, 0.513, 0.2303]], "relaxed_in": "r²SCAN+U (U = 2.3 eV on Co)", "before_relaxation": {"source": "a calculated one from the Materials Project", "space_group": "R-3", "cell": {"a": 4.926, "c": 13.617}, "sites": [["Mg", "6c", 0, 0, 0.1396], ["Co", "6c", 0, 0, 0.3396], ["O", "18f", 0.0166, 0.3806, 0.9231]]}}, "notes_on_the_results": {"notes": ["The crystal's relaxation began in space group R-3 with 10 atoms in the primitive cell, and didn't keep that symmetry.", "Through its 6 O, Mg shares a face with 1 Co, edges with 3 Mg, and corners with 9 Co. Through its 6 O, Co shares a face with 1 Mg, edges with 3 Co, and corners with 9 Mg.", "Learned potentials relaxed some other structures of this formula and put them higher, and DFT didn't calculate them, so one may still be lower.", "Occupations of the d shells' natural orbitals, out of 1 for each spin, with U = 2.3 eV on Co: Co, majority 1.00, 0.99 × 2, 0.54, 0.51 and minority 0.99 × 2, 0.49, 0.34, 0.21.", "The electrons with a U may settle in several states, and this is the lowest that a search found in this cell. The orbitals with a U have less symmetry than the starting structure, and the atoms were free to follow.", "The band gap is indirect, from a point near k = (0.52, −0.54, 0.13) to a point near k = (0.43, −0.56, 0.25). At their nearest, the two edges' k-points lie 0.19 Å⁻¹ apart. The least direct gap lies at a point near k = (0.48, −0.54, 0.17). Here k is in the reciprocal axes of the conventional cell."]}, "run_times": {"relaxation_and_ground_state": ["The learned potential PET-OMat, first guess at the structure, which DFT may not use (10 atoms): 9 s on 4 vCPUs (AMD EPYC).", "r²SCAN+U single point, 19 runs (10 atoms): from 7 s (120 k-points, light settings) to 21 s (144 k-points, spin-polarised, light settings) on 4 vCPUs (AMD EPYC), summing to 4.3 min.", "r²SCAN+U single point, 22 runs (spin-polarised, light settings): from 8 s (20 atoms, 72 k-points) to 31 s (10 atoms, 294 k-points) on 16 vCPUs (AMD EPYC), summing to 4.7 min.", "r²SCAN+U search for the lowest filling of the orbitals, 4 runs (10 atoms, 3×3×3 k-mesh, spin-polarised, light settings): 19 s to 2.6 min each on 4 vCPUs (AMD EPYC), summing to 5.7 min.", "r²SCAN+U relaxation (10 atoms, 100 k-points, spin-polarised, 14 steps): 51 s on 4 vCPUs (AMD EPYC).", "r²SCAN+U relaxation, 7 runs (10 atoms, spin-polarised): from 21 s (120 k-points, 6 steps) to 1.8 min (210 k-points, 12 steps) on 16 vCPUs, summing to 4.7 min.", "r²SCAN+U single point with band energies, 3 runs (10 atoms, 448 k-points, spin-polarised): from 24 s (bands at 15 k-points) to 40 s (bands at 375 k-points) on 16 vCPUs (AMD EPYC), summing to 92 s.", "Together these used 3.7 vCPU-hours."]}}